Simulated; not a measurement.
{"step": "H in the O vacancy → the vacancy + H on a nearby anion, in a cell of charge +1", "site": "a vacancy of O", "place": "1.7 Å into the amorphous Al₂O₃ from interface 2, the N face, (000-1), of Al₀.₂₅Ga₀.₇₅N under Al₂O₃", "stack": "Al₂O₃ on Al₀.₂₅Ga₀.₇₅N(0001)", "series": ["the step H in the O vacancy → the vacancy + H on a nearby anion, in a cell of charge +1, at the O vacancy of amorphous Al₂O₃ in a stack of Al₂O₃ on Al₀.₂₅Ga₀.₇₅N(0001), by its depth at interface 2, the N face, (000-1), of Al₀.₂₅Ga₀.₇₅N under Al₂O₃", "H in the O vacancy → the vacancy + H on a nearby anion, in a cell of charge +1, at the vacancy that O254 leaves in a stack of Al₂O₃ on Al₀.₂₅Ga₀.₇₅N(0001), and in stacks of the same bonding, by the channel's share of Al"], "model": "The clean cell has 285 atoms and is 11.5 × 11.5 Å in the plane. It repeats 13 Å of Al₀.₂₅Ga₀.₇₅N and 11 Å of amorphous Al₂O₃, with no vacuum. The cell is a periodic stack of 13 Å of Al₀.₂₅Ga₀.₇₅N(0001), at GaN's r²SCAN lattice in the plane, and 11 Å of amorphous Al₂O₃, of about 3.2 g/cm³. The alloy's Al atoms lie at random, while its band edges are those of an ordered crystal. The channel's two faces have 12 N–Al, 10 Ga–O, 4 Al–O, 3 N–H and 1 Ga–H bonds. The film has just enough oxygen to close every shell. The learned potentials NEP89 and PET-MAD melted the film and cooled it over about 110 ps, with restraints that kept the faces' chosen bonds, the layers and a small dipole, and hindered its crystallising. It was chosen from several such quenches for a clean gap and a weak field in the channel, in r²SCAN, as Al₂O₃ on GaN(0001), whose elements were then changed. r²SCAN made and undid 24 defects in it, to let it settle, and relaxed its atoms and its period. A real interface has many local structures, and this is only one model. The disorder of so small a cell leaves a built-in field of about 0.6 V/nm in the film, in HSE06, which shifts its levels with depth. The Al₂O₃ has partly ordered, following the crystal, with its O in five planes, so it is no true glass, though its band edges are taken as the glass's.", "method": "Plane-wave PAW DFT in our DFT code, with waves that fade out about a cutoff of 510 eV and end at 561, the one k-point (¼, ¼, ¼) and 0.01 eV of Gaussian smearing. A model of springs sketched routes for this step, with its possible partners and the sides from which they meet. A learned potential followed those, and proposed 4 routes. The meta-GGA r²SCAN took a single point at each one's top, and relaxed the ends of each, with all atoms free in a fixed lattice. It ran a climbing-image nudged elastic band of five inner images on 2 of them, and the one with about the lowest top is given, with a preference for the named bonds and for low ends. The screened hybrid HSE06 then relaxed that route's ends and band again. The values in the double range-separated hybrid HISS are single points on HSE06's structures. A charge's periodic images are removed by this study's own solution of Komsa and Pasquarello's model for layered dielectrics. A band edge is the bulk's in the same functional, lined up by the potential in its layer. Every functional's start, top and end were solved with a search for lower electronic states. This is one step at one site of one model, and another mechanism can be lower. The energies have no vibrations, tunnelling or temperature.", "known_errors": "Against 10 measured activation energies of H₂'s reaction with dangling bonds and of the H's loss, with zero-point terms, HSE06 was 0.35 eV off on average (16% of their size). That missed our marks, but beat predicting no change between like cases. The others' mean misses were: HISS 0.36 eV (17%), r²SCAN 0.39 eV (18%). At the Si and Ge of a channel, its barriers counted from H₂ in the gas were on average 0.33 eV too low (21%), and its energies to free an H atom 0.48 eV too high (18%). Some of the measured barriers count from H₂ dissolved in the oxide, which could move that first error by 0.1 eV (6%) either way. Those are all in Si, SiGe, SiC or SiO₂, and no other material's, passivant's or step's energy was checked. In 162 cases drawn at random, a wider search from another seed found a top over 0.1 eV lower in r²SCAN for 11, by up to 1.05 eV (65% of its barrier). In 124 cases, VASP's r²SCAN barrier on the same structures differed by 0.01 eV on average (0.9%).", "notes": ["In HSE06 and r²SCAN the top still has the end's bonds unstretched. They change between other images, where a top of their own wasn't climbed, and could be higher.", "In r²SCAN another route's end, with the products placed otherwise, lies 0.08 eV under this one's, so the barrier from there is that much higher."], "conventions": "The reaction energy is the end's less the start's. Each is this route's own local minimum, with the reactants or the products side by side, and their lowest form can lie well under it. Atoms keep their numbers in the clean stack, but for added ones and the site's own H, which follow those, and z runs across the layers. Each near atom is given in one periodic image, so a bond may cross the cell's edge. An IAO charge is an atom's charge in our DFT code's intrinsic atomic orbitals. This thin cell's gap is wider than the bulk's, so it can hold a carrier on atoms that it would leave in a thick layer.", "bonds_in_HSE06": {"broken": ["Al188–H286", "Al220–H286"], "formed": ["O193–H286"]}, "barrier_eV": {"HSE06": 3.13, "HISS": 3.26, "r²SCAN": 3.36}, "reverse_barrier_eV": {"HSE06": 0.67, "HISS": 0.58, "r²SCAN": 0.75}, "reaction_energy_eV": {"HSE06": 2.46, "HISS": 2.68, "r²SCAN": 2.61}, "agreement_of_the_functionals": {"spread_of_the_barrier": "0.23 eV, or 7% of HSE06's barrier", "all_give_the_reaction_energy_one_sign": true}, "paths": {"HSE06": {"distance_along_it_angstrom": [0.0, 1.06, 1.8, 2.94, 4.01, 5.08, 6.05], "uncorrected_energy_eV": [0.0, 1.88, 2.36, 2.93, 3.12, 2.73, 2.45], "lengths_angstrom": {"Al188–H286": [1.79, 2.4, 2.71, 3.32, 4.06, 4.69, 5.1], "O193–H286": [2.58, 1.56, 1.01, 0.98, 1.0, 1.0, 0.99], "Al220–H286": [1.87, 1.87, 2.23, 3.26, 3.96, 4.25, 4.35], "Al248–H286": [2.74, 2.32, 2.23, 2.14, 1.94, 1.96, 2.28]}}, "r²SCAN": {"distance_along_it_angstrom": [0.0, 0.92, 1.83, 2.74, 3.86, 4.91, 5.92], "uncorrected_energy_eV": [0.0, 1.45, 2.58, 3.11, 3.35, 2.92, 2.6], "lengths_angstrom": {"Al188–H286": [1.79, 2.32, 2.72, 3.22, 4.04, 4.65, 5.11], "O193–H286": [2.57, 1.76, 1.02, 0.98, 1.01, 1.0, 1.0], "Al220–H286": [1.87, 1.81, 2.33, 3.15, 3.94, 4.22, 4.35], "Al248–H286": [2.74, 2.38, 2.22, 2.14, 1.95, 1.95, 2.3]}}}, "hydrogen's_vibrations_in_r²SCAN": {"moving_atoms_with_all_others_held": ["H286"], "harmonic_modes_per_cm": {"start": [870, 1007, 1291], "top": [297, 1426, 2882], "end": [906, 1144, 3014]}, "note": "The top's unstable mode needs atoms that are held here, so it isn't among these, and the top's zero-point term keeps a mode too many.", "zero_point_energy_to_add_eV": {"barrier": {"H": 0.089, "D": 0.063}, "reverse_barrier": {"H": -0.028, "D": -0.02}, "reaction_energy": {"H": 0.118, "D": 0.083}}}, "rates": {"about": "Estimates as (kT/h) exp(−barrier/kT), with any zero-point term above, and with no entropy or tunnelling. They are for atoms that already lie as at that end, so the supply of a reactant isn't in them. A barrier under 0.15 eV has none, nor has a path with no top between its ends, or an end that is held or that lies over a dip. The isotope ratio is from the harmonic partition functions of the modes above. An error of 0.1 eV is a factor of 18 at 125 °C, and of 6 at 400 °C.", "forward at 125 °C": {"log10_per_second": {"HSE06": -27.8, "HISS": -29.5, "r²SCAN": -30.7}, "spread_in_decades": 2.9, "rate_over_that_with_D_for_every_moving_H": 0.4}, "forward at 400 °C": {"log10_per_second": {"HSE06": -11.0, "HISS": -11.9, "r²SCAN": -12.7}, "spread_in_decades": 1.7, "rate_over_that_with_D_for_every_moving_H": 0.6}, "reverse at 125 °C": {"log10_per_second": {"HSE06": 4.8, "HISS": 5.9, "r²SCAN": 3.8}, "spread_in_decades": 2.1, "rate_over_that_with_D_for_every_moving_H": 1.1}, "reverse at 400 °C": {"log10_per_second": {"HSE06": 8.3, "HISS": 9.0, "r²SCAN": 7.7}, "spread_in_decades": 1.3, "rate_over_that_with_D_for_every_moving_H": 1.0}}, "electrons_in_HSE06": {"gap of Al₀.₂₅Ga₀.₇₅N, eV": 3.71, "start": {"iao_charges": {"H286": -0.25, "Al188": 1.15, "Al220": 1.2, "Al248": 1.33, "O193": -0.89}, "localised orbitals over the valence edge of Al₀.₂₅Ga₀.₇₅N": [{"eV": 5.02, "spin": "both", "filling": 0.0, "largest_shares": {"H286": 0.11, "Al220": 0.1, "Al188": 0.07, "O243": 0.03}}]}, "top": {"iao_charges": {"H286": 0.39, "Al188": 0.86, "Al220": 0.84, "Al248": 1.31, "O193": -0.8}, "localised orbitals over the valence edge of Al₀.₂₅Ga₀.₇₅N": [{"eV": 1.16, "spin": "both", "filling": 1.0, "largest_shares": {"Al220": 0.28, "Al188": 0.26, "O242": 0.06, "N2": 0.06}}]}, "end": {"iao_charges": {"H286": 0.4, "Al188": 0.97, "Al220": 0.92, "Al248": 1.11, "O193": -0.74}, "localised orbitals over the valence edge of Al₀.₂₅Ga₀.₇₅N": [{"eV": 0.85, "spin": "both", "filling": 1.0, "largest_shares": {"Al220": 0.23, "Al188": 0.19, "Al248": 0.15, "O221": 0.06}}, {"eV": 5.12, "spin": "both", "filling": 0.0, "largest_shares": {"Al248": 0.1, "Al188": 0.08, "Al220": 0.07, "O193": 0.02}}]}}, "ends_in_HSE06": {"start": [{"atom": "H286", "bonds_angstrom": {"Al188": 1.787, "Al220": 1.874}, "bond_angles_degrees": [136.1]}, {"atom": "Al188", "bonds_angstrom": {"H286": 1.787, "O249": 1.821, "O243": 1.83, "N2": 1.931, "O221": 2.13}}, {"atom": "Al220", "bonds_angstrom": {"O242": 1.82, "H286": 1.874, "O269": 1.905, "N5": 1.924, "O282": 1.976}}, {"atom": "Al248", "bonds_angstrom": {"O263": 1.676, "O281": 1.764, "O193": 1.781, "O221": 1.909}, "bond_angles_degrees": [94.3, 96.7, 98.6, 114.1, 124.9, 130.6]}, {"atom": "O193", "bonds_angstrom": {"Al248": 1.781, "Al244": 1.813, "Al240": 1.912}, "bond_angles_degrees": [100.9, 117.8, 129.7]}], "end": [{"atom": "H286", "bonds_angstrom": {"O193": 0.995}}, {"atom": "Al188", "bonds_angstrom": {"O249": 1.847, "O243": 1.849, "N2": 1.969, "O221": 2.139}, "bond_angles_degrees": [76.3, 79.9, 93.8, 103.3, 125.2, 171.6]}, {"atom": "Al220", "bonds_angstrom": {"O242": 1.845, "N5": 1.95, "O269": 1.958, "O282": 2.043}, "bond_angles_degrees": [74.7, 75.6, 90.7, 101.2, 138.7, 149.9]}, {"atom": "Al248", "bonds_angstrom": {"O263": 1.735, "O281": 1.783, "O193": 1.894, "O221": 1.905}, "bond_angles_degrees": [89.4, 90.3, 92.9, 100.0, 118.5, 167.2]}, {"atom": "O193", "bonds_angstrom": {"H286": 0.995, "Al244": 1.883, "Al248": 1.894, "Al240": 2.089}, "bond_angles_degrees": [92.9, 99.7, 101.0, 110.1, 119.6, 129.2]}]}, "near_atoms_in_HSE06_angstrom": {"start": {"H286": [1.53, -1.17, 2.47], "O193": [-0.1, -1.36, 0.48], "O277": [-0.91, 1.23, 0.48], "Al244": [-1.63, -0.41, 0.65], "Al248": [1.45, -0.9, -0.26], "O263": [1.34, 0.36, -1.36], "O227": [-1.32, 0.53, -2.28], "Al182": [-1.92, 1.58, -1.02], "Al252": [0.39, 1.16, -2.57], "O258": [-3.01, 0.28, -0.28], "O266": [-2.34, -2.21, 0.3], "O221": [3.09, -0.34, 0.54], "O210": [-2.21, -0.26, 2.37], "O281": [1.91, -2.55, -0.66], "Al240": [-0.79, -3.1, 0.08], "Al173": [3.37, 1.48, 0.09], "H166": [-0.08, 0.42, 3.77], "Al220": [0.8, -2.87, 2.74], "O170": [-0.34, -3.47, -1.63], "O282": [0.52, -3.87, 1.06], "Al188": [3.13, -0.41, 2.67], "Al186": [-1.46, -0.33, -3.79], "O269": [-1.09, -3.11, 2.69], "Al178": [1.32, -3.26, -2.24], "O242": [2.43, -3.6, 2.38], "O249": [4.34, -1.7, 2.22], "N5": [0.83, -2.65, 4.65], "N2": [3.09, -0.36, 4.6]}, "top, those over 0.1 Å from the start": {"H286": [0.0, 0.0, 0.0], "O193": [-0.02, -0.94, 0.33], "Al244": [-1.74, -0.4, 0.68], "Al248": [1.67, -0.93, -0.36], "O221": [3.21, -0.35, 0.43], "Al240": [-0.98, -3.44, 0.0], "Al220": [0.94, -2.58, 2.85], "O170": [-0.4, -3.57, -1.68], "O282": [0.46, -3.9, 0.91], "Al188": [2.97, -0.5, 2.72], "O269": [-1.0, -3.07, 2.72], "Al178": [1.29, -3.36, -2.26], "O242": [2.38, -3.69, 2.4], "N5": [0.85, -2.63, 4.76]}, "end, those over 0.1 Å from the start": {"H286": [-0.5, -0.89, -1.0], "O193": [-0.31, -1.26, -0.1], "Al244": [-1.77, -0.38, 0.69], "Al248": [1.54, -0.86, 0.01], "O263": [1.41, 0.46, -1.12], "O227": [-1.21, 0.35, -2.13], "Al252": [0.48, 1.14, -2.47], "O221": [3.29, -0.27, 0.5], "Al240": [-0.93, -3.26, 0.0], "Al173": [3.32, 1.5, -0.03], "Al220": [0.82, -2.74, 2.71], "O282": [0.46, -3.81, 1.0]}}, "other_routes_in_r²SCAN": ["Its end relaxed to the start's bonds, or most of the way.", "Its top lies 0.17 eV over the given one's."], "run_times": ["r²SCAN relaxation in our DFT code (285 atoms): 55 s on 16 vCPUs (AMD EPYC).", "r²SCAN single point with a search for lower states in our DFT code, 4 runs (285 atoms): 111 to 766 s each on 16 vCPUs (AMD EPYC, Intel Xeon).", "sketches of the reaction's routes from a model of springs: 5 s on 2 vCPUs (AMD EPYC).", "searches for saddles and their ends with a learned potential, and not DFT (285 atoms): 53 s on one shared H100.", "r²SCAN single point in our DFT code, 4 runs (285 atoms): 41 to 65 s each on 16 vCPUs (AMD EPYC, Intel Xeon).", "r²SCAN relaxation of a reaction's end in our DFT code, 8 runs (285 atoms): 109 to 805 s each on 16 vCPUs (AMD EPYC, AMD EPYC 9755, Intel Xeon, Intel Xeon 6975P-C).", "r²SCAN elastic band in our DFT code, 2 runs (285 atoms): 831 to 892 s each on 16 vCPUs (AMD EPYC).", "HSE06 relaxation in our DFT code (285 atoms): 322 s on 16 vCPUs (AMD EPYC).", "HSE06 single point with a search for lower states in our DFT code (285 atoms): 36 s on one H200.", "HSE06 relaxation of a reaction's end in our DFT code, 2 runs (285 atoms): 730 to 770 s each on 16 vCPUs (Intel Xeon).", "HSE06 elastic band in our DFT code (285 atoms): 108 s on one H100.", "HSE06 single point with a search for lower states in our DFT code, 3 runs (285 atoms): 36 s each on one H100.", "HISS single point with a search for lower states in our DFT code, 3 runs (285 atoms): 50 to 51 s each on one H100.", "HISS single point with a search for lower states in our DFT code (285 atoms): 59 s on one H200.", "r²SCAN displacements of hydrogen in our DFT code, 3 runs (285 atoms): 204 to 494 s each on 16 vCPUs (Intel Xeon)."]}